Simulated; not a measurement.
{"formula": "ZnNi3(P2O7)2", "space_group": "P2_1/c", "property": "relaxed structure and formation energy", "method": {"name": "r²SCAN+U (U = 2.4 eV on Ni)", "program": "dft", "known_error": "On oxides and halides with a U in our tests, it missed measured formation enthalpies by 0.03 eV per atom and volumes by 1% on average. Its competing phases and elements may have used any of our builds. Put on one zero, their energies agreed within 0.13 meV per atom in nine of ten, but about one magnetic run in fifty ended in another state."}, "notes": ["The hull is built from a list of measured and predicted phases of these elements, in the same method. Most of those were relaxed by a learned potential and then loosely by DFT, which in a few left the potential's cell as it was.", "The energies of the metals with a U, and of O₂, F₂ and Cl₂, each have a shift that is fitted to measured formation enthalpies.", "A label such as Ni1 counts that element's sites, in the structure's order.", "The formation energy is relative to hcp Zn, Ni's fitted energy, black P (measured enthalpies usually start from red P or else from white P, which lies higher) and O₂'s fitted energy.", "In our tests on oxides of divalent Mn or Ni, the gap in r²SCAN with a U was mostly too narrow, by up to 1.8 eV.", "r²SCAN+U can choose the wrong magnetic order, or give one to a crystal that really has none."], "structure": {"cell": {"a": 7.207, "b": 7.27, "c": 9.58, "beta": 113.9}, "sites": [["Zn", "2a", 0, 0, 0], ["Ni", "2b", 0.5, 0, 0], ["Ni", "4e", 0.32, 0.1281, 0.4789], ["P", "4e", 0.0869, 0.0962, 0.6961], ["P", "4e", 0.3629, 0.7031, 0.1844], ["O", "4e", 0.1229, 0.2422, 0.5955], ["O", "4e", 0.1271, 0.5553, 0.8264], ["O", "4e", 0.1584, 0.5956, 0.153], ["O", "4e", 0.2244, 0.1277, 0.8666], ["O", "4e", 0.2983, 0.6161, 0.5973], ["O", "4e", 0.4764, 0.5831, 0.1152], ["O", "4e", 0.4689, 0.7131, 0.3575]], "relaxed_in": "r²SCAN+U (U = 2.4 eV on Ni)", "before_relaxation": {"source": "a calculated one from the Materials Project", "space_group": "P2_1/c", "cell": {"a": 7.237, "b": 7.494, "c": 9.484, "beta": 112.39}, "sites": [["Zn", "2a", 0, 0, 0], ["Ni", "2b", 0.5, 0, 0], ["Ni", "4e", 0.3143, 0.1284, 0.4775], ["P", "4e", 0.0882, 0.0759, 0.7036], ["P", "4e", 0.3677, 0.7079, 0.1873], ["O", "4e", 0.1186, 0.2093, 0.592], ["O", "4e", 0.1216, 0.5328, 0.8094], ["O", "4e", 0.1632, 0.6155, 0.1714], ["O", "4e", 0.2213, 0.1216, 0.8731], ["O", "4e", 0.3045, 0.6152, 0.5987], ["O", "4e", 0.4678, 0.5841, 0.1094], ["O", "4e", 0.4836, 0.716, 0.36]]}}, "values": {"formation_energy_eV_per_atom": -2.102, "energy_above_hull_meV_per_atom": 44, "band_gap_eV": 4.04, "gap_is_direct": false, "least_direct_gap_eV": 4.05, "density_g_per_cm3": 4.26, "volume_Å3_per_atom": 10.43, "magnetic_order": "antiferromagnetic", "kind_of_order_is_decided_in_this_method": true, "net_moment_μB_per_formula_unit": 0.0, "dimensions_of_bonding": 3, "is_polar": false, "nearest_neighbours_Å": {"P–O": 1.5, "Ni–O": 2.02, "Zn–O": 2.12}, "neighbours": {"Zn": "6 O (2 at 2.12, 2 at 2.14 and 2 at 2.60 Å) [2 more O at 2.91 Å]", "Ni1 and Ni2": "6 O at 2.02 to 2.29 Å [NiO₆ octahedron, uneven bonds, angles 78 to 105°]", "P1 and P2": "4 O at 1.50 to 1.60 Å", "O1 and O5": "1 P at 1.52 to 1.53 Å, 1 Zn at 2.12 to 2.14 Å and 1 Ni at 2.19 to 2.29 Å", "O2": "1 P at 1.50 Å and 1 Ni at 2.05 Å (P–O–Ni 126°)", "O3": "2 P at 1.59 and 1.60 Å (139° apart)", "O4": "1 P at 1.55 Å, 2 Ni at 2.05 and 2.09 Å and 1 Zn at 2.60 Å", "O6 and O7": "1 P at 1.52 Å and 2 Ni at 2.02 to 2.04 Å"}, "shortest_distances_of_other_pairs_Å": {"Ni–Ni": 2.97, "Zn–Ni": 3.6}, "lowest_mixture_of_other_formulas": [{"formula": "Ni2P2O7", "space_group": "P2_1/c", "share_of_atoms": 0.5, "formation_energy_eV_per_atom": -2.1, "structure_is_from": "the Materials Project"}, {"formula": "ZnNiP2O7", "space_group": "P2_1/c", "share_of_atoms": 0.5, "formation_energy_eV_per_atom": -2.194, "structure_is_from": "the Materials Project"}], "energy_above_that_mixture_meV_per_atom": 44}, "notes_on_the_results": {"notes": ["DFT reaches this structure both by itself and after a learned potential has taken the relaxation's first steps. No distortion of lower symmetry was looked for, except any that an order of spins or orbitals brings, so the crystal may be unstable against one.", "Through its 6 O, Zn shares edges with 4 Ni, and corners with 6 P. Through its 6 O, Ni1 shares edges with 2 Zn and 2 Ni, and corners with 6 P. Through its 6 O, Ni2 shares edges with 1 Zn and 2 Ni, and corners with 6 P. Through its 4 O, P1 shares corners with 2 Zn, 4 Ni and 1 P (P–O–P 139°). Through its 4 O, P2 shares corners with 1 Zn, 5 Ni and 1 P (P–O–P 139°).", "No other structure of this formula was found to lie lower.", "Occupations of the d shells' natural orbitals, out of 1 for each spin, with U = 2.4 eV on Ni: Ni1, majority 1.00 × 4, 0.99 and minority 1.00 × 3, 0.13, 0.11; Ni2, majority 1.00 × 4, 0.99 and minority 1.00 × 3, 0.13, 0.11.", "The band gap is indirect, from a point near k = (0.36, 0.27, 0.06) to Γ. The least direct gap lies at a point near k = (0.29, 0.22, 0.04). Here k is in the reciprocal axes of the conventional cell."]}, "run_times": {"relaxation_and_ground_state": ["The learned potential PET-OMat, first guess at the structure, which DFT may not use (44 atoms): 11 s on 4 vCPUs (Intel Xeon).", "r²SCAN+U single point, 3 runs (44 atoms, 24 k-points): from 22 s (light settings) to 62 s (spin-polarised) on 4 vCPUs, summing to 2.3 min.", "r²SCAN+U single point, 25 runs (spin-polarised): from 9 s (44 atoms, 24 k-points, light settings) to 96 s (44 atoms, 90 k-points) on 16 vCPUs, summing to 10 min.", "r²SCAN+U relaxation, 2 runs (44 atoms, spin-polarised): 31 s (16 k-points, 8 steps) and 43 s (24 k-points, 7 steps) on 16 vCPUs.", "r²SCAN+U single point with band energies, 2 runs (44 atoms, 90 k-points, spin-polarised): 66 s (bands at 79 k-points) and 82 s (bands at 117 k-points) on 16 vCPUs (AMD EPYC).", "Together these used 3.9 vCPU-hours."]}}